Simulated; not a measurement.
{"material": "amorphous Sb₁₁Ga₁₀S₇₉", "family": "chalcogenide glasses", "design": {"Ge": 0, "As": 0, "Sb": 11, "Si": 0, "Ga": 10, "chalcogens": {"S": 100}}, "nominal_atomic_percent": {"Sb": 11, "Ga": 10, "S": 79.0}, "method": "One small cell of this glass, which a learned potential quenched from the melt. r²SCAN-D3 in the DFT code relaxed the atoms without spin, in a cell whose volume the potential had set, and HSE06 was run on the result. A gap lies between a cell's highest filled and lowest empty levels at Γ. The gap without tail states leaves about four orbitals per hundred atoms out of each band. The formation energy is from the elements' crystals, with no correction. The quench is many orders of magnitude faster than any real melt's, and the glass has no hydrogen or pores, so a deposited film may be denser or lighter. This composition may crystallise or unmix when it is really melted. In tests r²SCAN-D3 lowered the potential's resting cells by 20 to 75 meV/atom, so the potential's structures are approximate. No glass with Sb and without Ge was compared with measurements. In such selenides this potential has given Sb four Se at 2.72 Å, where measured Ge–Ga–Sb–Se glasses have three at 2.58 Å, so this network may be its artefact.", "check_against_measurements": "None of these values has been checked against measurements.", "atoms_in_the_cell": {"Ga": 8, "S": 62, "Sb": 8}, "shows_crystalline_order": false, "formation_energy_ev_per_atom": -0.161, "relaxation": {"converged": true, "steps": 34, "energy_change_ev": -3.282, "largest_force_left_ev_per_angstrom": 0.05}, "structure_from_the_learned_potential": {"cubic_cell_side_angstrom": 12.679, "positions_angstrom": {"Ga": [[11.348, 8.266, 7.698], [3.79, 0.657, 5.509], [2.683, 1.22, 12.029], [10.502, 9.512, 4.459], [0.4, 12.004, 6.56], [11.23, 3.984, 7.982], [3.205, 8.736, 10.013], [1.517, 12.402, 3.251]], "S": [[0.567, 1.042, 0.243], [0.253, 6.646, 7.47], [7.014, 2.623, 2.062], [2.927, 6.47, 10.196], [0.241, 3.67, 9.493], [6.836, 2.135, 10.781], [6.469, 5.088, 12.045], [1.681, 6.918, 4.139], [2.828, 4.113, 1.067], [5.452, 7.051, 8.129], [10.754, 5.016, 2.514], [10.383, 1.657, 10.94], [8.535, 11.845, 9.318], [4.0, 2.468, 6.869], [12.1, 9.825, 6.12], [3.021, 1.41, 3.511], [6.14, 3.978, 10.322], [8.219, 12.048, 12.419], [11.006, 3.328, 1.44], [4.841, 8.709, 5.169], [11.915, 8.966, 2.718], [9.26, 4.463, 8.936], [2.666, 11.698, 6.636], [8.82, 7.028, 10.927], [2.707, 5.399, 4.982], [4.356, 0.249, 0.522], [8.873, 11.017, 4.119], [8.818, 5.657, 2.084], [6.791, 6.985, 11.381], [6.899, 10.508, 0.041], [1.959, 2.714, 7.063], [9.095, 8.881, 10.128], [12.525, 0.382, 4.61], [3.009, 6.152, 0.886], [10.703, 8.271, 1.217], [5.736, 3.466, 3.469], [4.569, 6.612, 2.174], [9.752, 2.782, 5.23], [8.897, 7.715, 1.956], [7.222, 0.711, 2.667], [0.734, 11.898, 1.154], [5.17, 8.953, 8.795], [7.795, 2.726, 5.909], [11.986, 5.266, 6.242], [2.449, 10.194, 3.216], [10.83, 1.989, 6.797], [12.312, 4.869, 11.043], [8.045, 11.392, 7.432], [11.139, 8.982, 9.868], [6.925, 4.278, 4.914], [9.466, 7.544, 5.067], [5.9, 12.461, 5.391], [5.264, 8.381, 1.502], [2.972, 3.462, 11.797], [3.685, 6.018, 8.351], [2.688, 0.302, 9.903], [9.931, 11.622, 0.704], [12.219, 12.638, 8.536], [9.241, 7.751, 7.103], [6.0, 11.821, 7.342], [1.53, 9.525, 8.742], [3.247, 9.883, 11.941]], "Sb": [[8.752, 1.841, 9.131], [0.847, 11.376, 10.196], [5.016, 10.188, 3.269], [9.712, 0.231, 2.878], [1.209, 3.356, 4.818], [10.101, 3.941, 11.714], [4.974, 11.508, 11.344], [2.415, 9.024, 5.471]]}}, "structure_relaxed_by_dft": {"cubic_cell_side_angstrom": 12.679, "positions_angstrom": {"Ga": [[12.002, 8.568, 7.919], [4.06, 0.568, 5.622], [2.666, 1.351, 12.363], [10.66, 9.52, 4.395], [0.538, 11.818, 6.625], [11.148, 3.936, 8.158], [3.175, 8.738, 10.023], [1.519, 12.066, 3.278]], "S": [[0.594, 1.19, 0.634], [0.384, 6.554, 7.828], [7.357, 2.724, 1.86], [3.07, 6.493, 10.187], [0.017, 3.611, 9.762], [6.295, 2.432, 10.41], [6.464, 5.334, 11.714], [1.625, 6.011, 3.788], [1.96, 4.113, 1.344], [5.357, 7.069, 8.022], [10.162, 5.219, 3.008], [9.981, 2.077, 11.651], [8.575, 12.39, 9.005], [3.891, 2.4, 6.914], [12.421, 9.683, 5.962], [2.985, 1.185, 3.631], [5.696, 4.298, 10.004], [8.42, 11.433, 11.88], [10.931, 3.708, 1.747], [5.326, 8.811, 4.995], [12.039, 8.582, 2.856], [9.112, 4.551, 9.055], [2.898, 11.596, 6.796], [8.768, 7.588, 10.773], [2.785, 4.742, 4.847], [4.36, 0.271, 0.724], [9.125, 11.067, 3.906], [8.426, 5.928, 2.406], [6.788, 7.273, 11.314], [6.815, 10.317, 12.644], [1.827, 2.232, 7.0], [8.806, 8.764, 9.011], [12.577, 0.1, 4.695], [2.571, 6.058, 1.857], [10.941, 7.86, 1.2], [5.96, 3.113, 3.318], [4.669, 6.238, 2.394], [9.631, 2.693, 5.349], [8.999, 7.923, 1.442], [7.569, 0.687, 1.788], [0.598, 11.885, 1.234], [4.791, 9.058, 8.311], [7.652, 2.671, 6.133], [11.722, 5.611, 6.595], [2.479, 9.96, 3.521], [10.78, 2.037, 6.907], [12.2, 5.114, 11.064], [8.63, 12.062, 7.049], [10.603, 9.596, 9.413], [6.797, 4.076, 4.97], [9.183, 7.936, 5.333], [6.062, 12.456, 4.913], [5.188, 7.939, 1.483], [2.863, 3.673, 12.242], [3.553, 6.131, 8.205], [2.687, 0.559, 10.194], [10.068, 11.273, 0.341], [12.236, 12.58, 8.471], [9.902, 7.212, 7.039], [6.709, 11.397, 6.546], [1.311, 9.672, 9.044], [3.392, 9.896, 11.92]], "Sb": [[8.658, 2.258, 9.641], [0.754, 11.734, 10.427], [4.93, 10.061, 2.951], [9.928, 0.145, 2.374], [1.21, 2.696, 4.65], [10.087, 4.474, 12.21], [5.01, 11.672, 11.433], [3.14, 9.18, 6.032]]}}, "run_times": ["a learned potential's quench at 0.5 K/ps in LAMMPS, 4 melts to a run, 4 runs (400 atoms): 6,851 to 6,923 s each on 4 vCPUs (AMD EPYC).", "a learned potential's quench of 6 small cells in LAMMPS (78 atoms): 292 s on 4 vCPUs (AMD EPYC).", "r²SCAN-D3 relaxation, 6 runs (78 to 83 atoms): 116 to 448 s each on 16 vCPUs (AMD EPYC, Intel Xeon).", "r²SCAN-D3 single point, 6 runs (78 to 83 atoms): 8 to 14 s each on 16 vCPUs (AMD EPYC).", "HSE06 single point, 6 runs (78 to 83 atoms): 20 to 46 s each on 16 vCPUs (AMD EPYC, Intel Xeon)."]}